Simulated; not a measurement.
{"formula": "EuAgScS3", "space_group": "C2/m", "property": "Mössbauer parameters", "of": {"nucleus": "151Eu"}, "method": {"name": "r²SCAN", "program": "dft", "known_error": "In our tests its isomer shifts missed 26 measured ones by 1.3 mm/s on average, of a range of 14."}, "notes": ["The parameters are for atoms at rest. Velocities are for the γ ray of 21.54 keV. The coupling is eQVzz, for the ground level's tabulated quadrupole moment Q of +903 mb (Stone, IAEA, INDC(NDS)-0833, 2021).", "The isomer shift is against EuF₃, from the density at the nucleus by a straight line that is fitted to the measured shifts of 26 sites. It spreads the shifts of Eu(II) about half as widely again as they are measured. For Eu(III) it has held only in oxides and a fluoride. Beside Cl and Br, r²SCAN left that ion partly divalent, and its shift 4 mm/s too low. We haven't compared this nucleus's calculated couplings with measured ones.", "Spin–orbit coupling is left out, which can move the gradients at and beside Eu. In our tests it moved some heavy elements' by next to nothing, and Bi's in Bi₂Se₃ by over half.", "The gradients are those of the magnetic state, whose order, uneven filling of the orbitals or slight distortion can give a site a gradient or an asymmetry that the structure's symmetry forbids.", "In a metal, Eu that is really trivalent or of intermediate valence can come out too nearly divalent, with a shift that is several mm/s too low.", "Where the asymmetry is near 1, the signs and Vzz's axis say little.", "The remaining notes are on the crystal's structure and ground state.", "r²SCAN can make the volume of a compound of divalent Eu 5% too small.", "r²SCAN can choose the wrong magnetic order in a metal."], "caution": "The crystal's structure or ground state is in some doubt; see the notes after the results.", "structure": {"cell": {"a": 16.751, "b": 3.811, "c": 8.156, "beta": 103.13}, "sites": [["Ag", "4i", 0.024, 0, 0.7134], ["Eu", "4i", 0.3649, 0, 0.9263], ["Sc", "4i", 0.3329, 0, 0.4134], ["S", "2a", 0, 0, 0], ["S", "2d", 0, 0.5, 0.5], ["S", "4i", 0.1741, 0, 0.3683], ["S", "4i", 0.1832, 0, 0.8145]], "relaxed_in": "r²SCAN", "starting_structure": "a calculated one from the Open Quantum Materials Database"}, "values": {"sites": {"Eu": {"isomer_shift_mm_per_s": -11.4, "quadrupole_coupling_mm_per_s": -8.13, "Vzz_1e21_V_per_m2": -6.47, "asymmetry": 0.81, "Vzz_axis": "towards a neighbouring S"}}}, "ground_state": {"method": "r²SCAN", "program": "dft", "energy_above_hull_meV_per_atom": 51, "magnetic_order": "antiferromagnetic", "kind_of_order_is_decided_in_this_method": false}, "notes_on_the_results": {"notes": ["No hyperfine field is given, since in our tests at Eu and Gd its contact part was 3 to 8 times the whole measured field.", "The remaining notes are on the crystal's structure and ground state.", "The magnetic order is undecided, since the lowest states are too close to rank with confidence.", "r²SCAN puts europium's filled 4f states too high, which often closes a gap. In that functional the crystal's electrons nearly fill whole bands, so the real one may well be a semiconductor."]}, "run_times": {"this_property": ["r²SCAN single point with electric field gradients, 2 runs (24 atoms, spin-polarised): 2.4 min (168 k-points) and 3.4 min (392 k-points) on 16 vCPUs (Intel Xeon)."]}}